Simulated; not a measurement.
{"formula": "TiCuZn2", "space_group": "P4/mmm", "property": "magnetic ground state among collinear orders", "method": {"name": "r²SCAN", "program": "dft", "known_error": "On metals with no moment on V to Ni or in an f shell in our tests, it told rightly whether a magnet has a net moment or is an antiferromagnet in 4 of 7, gave moments to 7 of 18 that have no magnetic order, and made weak magnets' moments several times too large. Its competing phases and elements may have used any of our builds. Put on one zero, their energies agreed within 0.13 meV per atom in nine of ten, but about one magnetic run in fifty ended in another state."}, "notes": ["The moments are spins alone, and a site's is that within a sphere whose radius is about 0.4 of its atom's shortest bond.", "r²SCAN can give a metal moments that are too large, or that the real one lacks, and can choose the wrong order."], "caution": "Some of these results are doubtful; see the notes after them.", "structure": {"cell": {"a": 2.829, "c": 6.951}, "sites": [["Ti", "1a", 0, 0, 0], ["Cu", "1b", 0, 0, 0.5], ["Zn", "2h", 0.5, 0.5, 0.2771]], "relaxed_in": "r²SCAN", "starting_structure": "a calculated one from the Alexandria database"}, "values": {"magnetic_order": "antiferromagnetic", "kind_of_order_is_decided_in_this_method": false, "net_moment_μB_per_formula_unit": 0.0, "site_moments_μB": {"Ti": [0.79, -0.79]}, "list_of_orders": [{"order": "spins opposed in none of the Ti–Ti pairs at 2.81 Å and half at 7.03 Å", "energy_meV_per_magnetic_atom": -1.1}, {"order": "the ground state's order (spins opposed in none of the Ti–Ti pairs at 2.81 Å and all at 7.03 Å)", "energy_meV_per_magnetic_atom": -0.8}, {"order": "parallel spins", "energy_meV_per_magnetic_atom": 0}, {"order": "spins opposed in 1/4 of the Ti–Ti pairs at 2.81 Å and all at 7.03 Å", "energy_meV_per_magnetic_atom": 10.8}]}, "ground_state": {"method": "r²SCAN", "program": "dft", "energy_above_hull_meV_per_atom": 35}, "notes_on_the_results": {"notes": ["By their coarse meshes of k-points, the list's energies can be several meV off.", "The magnetic order is undecided, since the lowest states are too close to rank with confidence. One of them has a net moment of 1.0 μB per formula unit, and the values are for another. Spins are parallel out to 6.33 Å, and opposed in all of the Ti–Ti pairs at 6.95 Å and in all at 7.50 Å. The spins form alternating (001) layers, 7.0 Å apart.", "This is the lowest state found from 12 collinear starts. The list's distances and energies, per Ti, are from rougher runs with fewer k-points, on the structure relaxed from parallel spins. With the two compared states relaxed and with the full k-points, this state lies 3.7 meV per Ti below parallel spins. The order that is lowest in the list has no final run to set against this one, so the pattern of the opposed spins is in doubt. The list leaves out further states, from +12.4 up."]}}